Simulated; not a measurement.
{"property": "core-level binding energies and their shifts (XPS)", "surface": "bare CoSi₂(111), ending in a Si–Co–Si trilayer", "species": "AlMe3 (trimethylaluminium), adsorbed whole. 1 of its C is bonded to 1 Co of the surface; its Al is bonded to 1 Co and 1 Si of the surface.", "structure_from": "r²SCAN+rVV10 in our DFT code relaxed it, after a search with a learned potential. It's the lowest structure found in which the adsorbate stays whole, but the search also met a lower product of a reaction. In that functional it lies at -0.83 eV from the clean slab and the free adsorbate.", "series": ["Core levels after adsorption of the methylaluminium chlorides on bare CoSi₂(111), ending in a Si–Co–Si trilayer, changing the number of Cl", "Core levels after adsorption of compounds of Al on bare CoSi₂(111), ending in a Si–Co–Si trilayer, changing the ligands", "Core levels after adsorption of the compounds MMe3 on bare CoSi₂(111), ending in a Si–Co–Si trilayer, changing the central atom M", "Core levels after adsorption of AlMe3 on bare silicides and aluminides, changing the compound"], "slab": "The slab was cut from the bulk crystal, with 3 Si–Co–Si trilayers. The lowest is held at the bulk's places. Here its cell has 54 Si, 27 Co, Al, 3 C and 9 H in all, on 1.10 nm², which makes 0.91 of the added species per nm².", "definition": "A binding energy is the energy that takes one electron out of that atom's core shell, with the other electrons relaxed and the nuclei held, as in the main line of an X-ray photoelectron spectrum (XPS). It counts from the Fermi level. For a shift from a gas, the clean face's work function is added. A shift is this line less the other, so that a positive one is a higher binding energy. Its initial-state part is the change in the depth of the shell's Kohn–Sham level without a hole, and its final-state part is the rest, which is negative where the hole is better screened. Satellites, multiplets and vibrations are left out.", "method": "Plane-wave PAW DFT in VASP 6.6.1, in r²SCAN, RPBE and PBEsol, all on that one structure, with a cutoff of 450 eV, real-space projectors, Gaussian smearing of 0.15 eV, a shifted 3×3 mesh, and the Coulomb kernel cut off across the vacuum. The PAW files are Si_GW, Co, Al_GW, C and H. Each energy is the difference of two self-consistent total energies, with and without the hole (ΔSCF). The hole is spherical and has no spin, and the rest of the core is frozen. The runs have no spin. The electron goes to the Fermi level. Our own classical correction, for a charge and its mirror image with the calculated dipole, takes out the repulsion of the hole's periodic images. Charges are Bader's, from critic2, and count the hole's own. They're only a rough guide to a shift, since a hole makes its atom's basin swell, and the border between two atoms of one element moves easily. So a species' gain of Bader electrons overstates what the hole draws from the slab, most of all where its atom is bonded to the surface. A bond here is a distance within about 0.4 Å of the sum of two covalent radii.", "scale": "The calculation gives only differences, so each functional is made to match one measured line of each element, which no shift depends on: Al 2p3/2 at 72.7 eV from the Fermi level in aluminium (as given by Preobrajenski et al., 2021); C 1s at 290.84 eV in CH4 gas (as given by Wang and Chong, 2025); Co 2p3/2 at 778.06 eV from the Fermi level in CoTe₂ (as given by Shelke et al., 2025); Si 2p3/2 at 107.1 eV in SiH4 gas (our estimate from the 107.3 eV that Ozaki et al., 2016 give for Si 2p, which we take for the doublet's centre).", "known_errors": "Our lab check was on faces of metals, clean and with atoms or small molecules. r²SCAN missed 19 measured shifts of the substrate's own top atoms by 0.07 eV on average, or 20% of their mean size (RPBE by 0.06 eV and PBEsol by 0.06 eV), and by 0.1 at most, and had the right sign in 15 of the 15 of 0.2 eV or more. It missed 34 binding energies by 0.20 eV on average, or 0.05% (RPBE by 0.26 eV and PBEsol by 0.27 eV), and by 0.7 at most. In a change of those from one species or surface to another it missed by 0.29 eV, or 23% of the changes' mean size. That met our own marks. It had no case like this one, with such a species on this sort of substrate, so these values' errors may be larger. The scale of Al and Co is set in a metallic crystal, and carries over to other materials less well. On such scales r²SCAN's binding energies of gases were off from measurements by -0.1 to +0.1 eV for Sn, -1.2 to -0.3 eV for Ti, -1.1 to -0.3 eV for Cr, +0.3 to +0.4 eV for Fe and +0.2 to +0.9 eV for Co (at most 0.3%), and no other element was tested. A distance between such a line and another element's has that error too, and shifts between like compounds should be surer. On the molecules by which we chose the PAW files, r²SCAN's shifts differed on average from those of all-electron PySCF, whose whole core relaxes, by 0.15 eV for Al (6%; 6 molecules; 0.09 eV in the final-state part alone), 0.05 eV for C (1%; 10 molecules; 0.03 eV in the final-state part alone), 0.04 eV for Co (5%; 2 molecules; 0.17 eV in the final-state part alone) and 0.18 eV for Si (7%; 6 molecules; 0.11 eV in the final-state part alone). In tests on Al, Cu or Ru, a line moved by 0.02 eV on average and 0.07 at most with the holes twice as far apart, at the same coverage (6 holes, in PBEsol); by 0.01 eV on average and 0.02 at most with a finer k-mesh (6 holes, in PBEsol); by 0.04 eV on average and 0.14 at most with a cutoff of 600 eV and exact projectors (6 holes, in r²SCAN). At the top of a tall species the holes' distance moved one by 0.11 eV. No thicker slab of a metal was tested. No shift of a surface species from a free molecule was checked against measurements, and such a one also has the error of the face's vacuum level. The lines are for this coverage, and include the field of the species in the other cells. In three PBEsol tests outside metals, a quarter of the coverage moved a line by 0.14 to 0.37 eV, or 14 to 27% of the species' change to the vacuum level. A line also depends on its structure: bonds 0.02 Å shorter moved one molecule's Hf 4f by 0.22 eV.", "substrate": {"about": "Its own lines are of a hole in a supercell of 81 atoms of the bulk crystal, at the slab's calculated lattice. The scales' crystals have lattices of their own, so even a pure metal's line can differ a little from the one that sets its scale.", "binding_energy_eV": {"Co 2p3/2": {"r²SCAN": 778.54, "RPBE": 778.61, "PBEsol": 778.59}, "Si 2p3/2": {"r²SCAN": 99.39, "RPBE": 99.5, "PBEsol": 99.58}}, "clean_face's_work_function_eV": {"r²SCAN": 5.29, "RPBE": 5.06, "PBEsol": 5.2}, "work_function_with_the_species_in_r²SCAN_eV": 4.92}, "lines": [{"line": "Al 2p3/2", "atom": "Al1", "which_is": "Al in AlMe3, bonded to 3 C, and to Si and Co of the surface", "atoms_like_it_with_itself": 1, "bond_lengths_ang": {"C": [1.95, 1.96, 2.21], "surface Si": [2.54], "surface Co": [2.67]}, "height_over_the_clean_face's_outermost_heavy_atom_ang": 2.2, "binding_energy_eV": {"r²SCAN": 72.51, "RPBE": 72.57, "PBEsol": 72.54}, "shifts": [{"from": "free AlMe3's Al bonded to 3 C", "eV": {"r²SCAN": -1.54, "RPBE": -1.65, "PBEsol": -1.58}, "initial-state_part_in_r²SCAN_eV": 1.16, "final-state_part_in_r²SCAN_eV": -2.7}], "in_r²SCAN": {"bader_charge_without_and_with_the_hole_e": [2.21, 1.74], "species'_gain_of_bader_electrons_with_the_hole": 1.05, "correction_for_the_hole's_images_already_included_eV": -0.04}}, {"line": "C 1s", "atom": "C2", "which_is": "C in AlMe3, bonded to 3 H and Al, and to Co of the surface", "atoms_like_it_with_itself": 1, "bond_lengths_ang": {"H": [1.09, 1.1, 1.12], "Al": [2.21], "surface Co": [2.14]}, "height_over_the_clean_face's_outermost_heavy_atom_ang": 1.9, "binding_energy_eV": {"r²SCAN": 283.73, "RPBE": 283.82, "PBEsol": 283.9}, "shifts": [{"from": "free AlMe3's C bonded to 3 H and Al", "eV": {"r²SCAN": -0.44, "RPBE": -0.57, "PBEsol": -0.45}, "initial-state_part_in_r²SCAN_eV": 2.57, "final-state_part_in_r²SCAN_eV": -3.01}], "in_r²SCAN": {"bader_charge_without_and_with_the_hole_e": [-0.56, -1.28], "species'_gain_of_bader_electrons_with_the_hole": 0.56, "correction_for_the_hole's_images_already_included_eV": -0.02}}, {"line": "C 1s", "atom": "C3", "which_is": "C in AlMe3, bonded to 3 H and Al", "atoms_like_it_with_itself": 2, "bond_lengths_ang": {"H": [1.09, 1.09, 1.1], "Al": [1.96]}, "height_over_the_clean_face's_outermost_heavy_atom_ang": 3.2, "binding_energy_eV": {"r²SCAN": 282.75, "RPBE": 282.9, "PBEsol": 282.95}, "shifts": [{"from": "free AlMe3's C bonded to 3 H and Al", "eV": {"r²SCAN": -1.41, "RPBE": -1.48, "PBEsol": -1.39}, "initial-state_part_in_r²SCAN_eV": 0.56, "final-state_part_in_r²SCAN_eV": -1.97}], "in_r²SCAN": {"bader_charge_without_and_with_the_hole_e": [-0.68, -1.35], "species'_gain_of_bader_electrons_with_the_hole": 0.35, "correction_for_the_hole's_images_already_included_eV": -0.16}}, {"line": "Co 2p3/2", "atom": "Co4", "which_is": "surface Co bonded to 6 Si, and to C and Al of the species", "atoms_like_it_with_itself": 1, "bond_lengths_ang": {"Si": [2.26, 2.27, 2.28, 2.45, 2.5, 2.5], "species C": [2.14], "species Al": [2.67]}, "height_over_the_clean_face's_outermost_heavy_atom_ang": -0.1, "binding_energy_eV": {"r²SCAN": 778.38, "RPBE": 778.43, "PBEsol": 778.44}, "shifts": [{"from": "the substrate's own line", "eV": {"r²SCAN": -0.16, "RPBE": -0.18, "PBEsol": -0.15}, "initial-state_part_in_r²SCAN_eV": 0.09, "final-state_part_in_r²SCAN_eV": -0.25}], "in_r²SCAN": {"bader_charge_without_and_with_the_hole_e": [-0.59, -0.39], "correction_for_the_hole's_images_already_included_eV": 0.0}}, {"line": "Si 2p3/2", "atom": "Si5", "which_is": "surface Si bonded to 3 Co and 3 Si, and to Al of the species", "atoms_like_it_with_itself": 1, "bond_lengths_ang": {"Co": [2.22, 2.23, 2.28], "Si": [2.55, 2.55, 2.56], "species Al": [2.54]}, "height_over_the_clean_face's_outermost_heavy_atom_ang": -0.1, "binding_energy_eV": {"r²SCAN": 98.61, "RPBE": 98.75, "PBEsol": 98.88}, "shifts": [{"from": "the substrate's own line", "eV": {"r²SCAN": -0.78, "RPBE": -0.75, "PBEsol": -0.7}, "initial-state_part_in_r²SCAN_eV": -0.57, "final-state_part_in_r²SCAN_eV": -0.21}], "in_r²SCAN": {"bader_charge_without_and_with_the_hole_e": [0.09, -0.78], "correction_for_the_hole's_images_already_included_eV": 0.0}}], "agreement_of_the_functionals": {"shifts_whose_sign_they_agree_on": 5, "shifts_whose_sign_they_disagree_on": 0, "their_mean_span": "0.09 eV, or 10% of the shifts' mean size"}, "clean_face's_top_atoms'_binding_energies_in_r²SCAN_eV": ["Si bonded to 3 Co and 3 Si, 0.0 Å deep: 98.54", "Co bonded to 7 Si, 0.7 Å deep: 778.24", "Si bonded to 4 Co and 3 Si, 1.4 Å deep: 99.23", "Si bonded to 4 Co, 2.9 Å deep: 99.33"], "structure": {"about": "In Å, with z along the outward normal. The atoms with lines are numbered, and the rest of the species and the slab's nearest atoms follow.", "cell_ang": [[11.259, 0.0, 0.0], [-5.629, 9.75, 0.0], [0.0, 0.0, 22.0]], "atoms": ["Al1 0.00 0.00 0.00", "C2 -1.47 1.61 -0.35", "C3 1.39 0.96 0.99", "Co4 -0.89 0.98 -2.32", "Si5 1.09 -0.16 -2.29", "C -0.85 -1.56 0.81", "H -1.11 -1.33 1.85", "H -0.15 -2.40 0.84", "H -1.76 -1.91 0.32", "H -1.74 0.85 0.42", "H -2.46 2.05 -0.50", "H -0.85 2.36 0.15", "H 1.05 1.20 2.00", "H 2.29 0.35 1.08", "H 1.68 1.90 0.50", "Co 1.02 -2.29 -2.92", "Co 2.90 0.96 -2.96", "Si -0.85 3.24 -2.28", "Si -2.83 -0.20 -2.24", "Si -2.69 2.02 -3.63", "Si 0.98 2.01 -3.62", "Si -0.86 -1.16 -3.63", "Si 2.93 -1.23 -3.70", "Si -0.85 0.95 -5.13", "Si -4.62 3.14 -2.27", "Si -0.85 -3.41 -2.29", "Co -2.72 4.21 -2.92", "Si 2.92 3.13 -2.28", "Co -4.59 0.96 -2.90", "Co -2.72 -2.30 -2.91"]}, "run_times": ["the ground state of a slab in VASP, in PBEsol and then RPBE and then r²SCAN (94 atoms): 1,938 s on 16 vCPUs (AMD EPYC).", "a core hole of a slab in VASP, in PBEsol and then RPBE and then r²SCAN, 5 runs (94 atoms): 1,342 to 1,867 s each on 16 vCPUs (AMD EPYC, Intel Xeon)."]}